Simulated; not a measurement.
{"formula": "Cu6Hg3As4S12", "space_group": "R3", "property": "point defect", "of": {"defect": "interstitial H"}, "method": {"name": "HSE06 supercell at one k-point, with the atoms held where r²SCAN left them after a search in PBEsol, and corrected for its size", "program": "VASP 6.6.1, with our DFT code for the band gap and the permittivities, and pydefect 0.10.1 for the correction", "known_error": "Hydrogen's levels were 0.09 eV from measured ones on average in eight semiconductors."}, "notes": ["Only its likeliest places were calculated, so a lower one may have been missed. Only the nearest neighbours are listed, so longer bonds may be left out.", "The remaining notes are on the crystal's structure and ground state.", "r²SCAN puts Cu's and Ag's filled d levels too high, so such a compound's gap is typically 0.6 to 1.1 eV too narrow, and can close."], "caution": "Some of these results are doubtful; see the notes after them.", "values": {"host_band_gap_eV": 1.25}, "structure": {"cell": {"a": 13.78, "c": 9.332}, "sites": [["Cu", "9b", 0.0347, 0.5964, 0], ["Cu", "9b", 0.0515, 0.1551, 0.6728], ["Hg", "9b", 0.109, 0.3638, 0.9971], ["As", "3a", 0, 0, 0.3093], ["As", "9b", 0.1698, 0.1164, 0.9906], ["S", "9b", 0.0386, 0.6099, 0.754], ["S", "9b", 0.0588, 0.1665, 0.4266], ["S", "9b", 0.11, 0.3448, 0.7197], ["S", "9b", 0.1933, 0.1295, 0.7486]], "relaxed_in": "r²SCAN", "starting_structure": "a measured one from the Crystallography Open Database"}, "ground_state": {"method": "r²SCAN", "program": "our DFT code", "energy_above_hull_meV_per_atom": 29, "magnetic_order": "none"}, "notes_on_the_results": {"notes": ["Charges from +1 to −1 were calculated, in a supercell of 50 atoms whose images lie 10.1 Å apart. There, at one mean-value k-point, away from Γ, VASP relaxed twelve defect structures with PBEsol, and then, with r²SCAN, the best at each charge that the defect held. A relaxation stops, often at its first step in the second functional, once it is predicted to gain under 4 meV more in the first or 8 meV in the second, and that gain is counted. One that runs out of steps may have up to 50 meV left. The size correction (after Kumagai and Oba) uses a static permittivity of 15.3 to 15.5 by axis, from our DFT code's perturbation theory with r²SCAN. That functional gives this crystal a direct gap of only 0.53 eV, so the permittivity is a rough one, from a coarse k-mesh that avoids the points of high symmetry.", "VASP then ran HSE06 on two of the defect's structures and on the perfect cell, with the atoms held. Those are the states that were stable in r²SCAN or might become so, and the hybrid hasn't tested any other charge. The valence-band top is the perfect cell's highest level, moved by r²SCAN's step from its k-point to the true top, and the gap of 1.2 eV is HSE06's by our DFT code. These values leave out spin–orbit coupling, which hardly changes the ground state's gap.", "As the Fermi level rises through the gap, the defect's charge seems to go from +1 to −1. (+1/−1) isn't settled: at a charge of 0, the search for a trapped electron found only one that has at most a quarter of its orbital on any one atom, and whose depth this method can't give. Whatever that state's energy, the charges +1 and −1 cross 0.79 eV above the valence-band top and 0.46 eV below the conduction-band bottom, so the donor level is at least that deep. The charge of −1 may not be stable at all, since the state at a charge of 0 may lie lower.", "Counting from the valence-band top, the study from r²SCAN's energies, in the same gap, has (+1/−1) unsettled at 0.71 eV.", "At a charge of +1, it has 1 S at 1.39 Å, and one Cu atom has moved 0.8 Å away from it. At a charge of −1, it has 1 As at 1.61 Å."]}, "run_times": {"this_property": ["Our DFT code, HSE06 single point with band energies (25 atoms, 28 k-points, bands at 2 k-points): 4.8 min on 16 vCPUs (AMD EPYC).", "Our DFT code, r²SCAN single point with band energies (25 atoms, 54 k-points, bands at 4 k-points): 15 s on 16 vCPUs (AMD EPYC).", "Our DFT code, r²SCAN DFPT permittivity and Born charges with their ground state (25 atoms, 3×3×3 k-mesh): 11 min on 16 vCPUs (AMD EPYC).", "Our DFT code, r²SCAN DFPT Γ-point phonons with their ground state (25 atoms, 3×3×3 k-mesh): 2.9 min on 16 vCPUs (AMD EPYC).", "pydefect, finite-size charge corrections, 18 runs: 2 to 4 s each on 4 vCPUs (AMD EPYC), summing to 48 s.", "Its runs, timed or not, include those on the perfect crystal, and the semilocal search for the defect's structures."]}}